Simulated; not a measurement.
{"formula": "BaO", "space_group": "Fm-3m", "property": "the electronic permittivity and Born charges in a chosen functional, on the same structure", "method": {"name": "the electrons' response, starting from the crystal as relaxed in r²SCAN", "program": "our DFT code", "settings": {"functional": "r2scan"}, "run_in": "r²SCAN", "as_run": ["Our DFT code calculated the response to a field by perturbation theory in r²SCAN, on the structure from r²SCAN."], "by_quantity": ["birefringence: r²SCAN, on the structure from r²SCAN, of the electrons alone, at long wavelengths; in size", "electronic permittivity: r²SCAN, on the structure from r²SCAN", "refractive index: r²SCAN, on the structure from r²SCAN, of the electrons alone, at long wavelengths"], "in_general": "Perturbation theory in the chosen functional, with no U, gives the electrons' response to a uniform field, with local fields and exchange and correlation. The structure and magnetic order stay the ground state's, so a difference between functionals is the electrons' alone. Against about 20 crystals' measurements, the mean permittivity in PBEsol was typically 10% high, in r²SCAN 4% high and in HSE06 2% off, more at narrow gaps. Our DFT code, or in a repeat VASP, gives the permittivity and the Born charges, and our own scripts impose the crystal's symmetry and the charges' sum rule, and take square roots for the indices."}, "notes": ["Our DFT code calculated the response to a field by perturbation theory in r²SCAN, on the structure from r²SCAN."], "values": {"electronic_permittivity_in_r²SCAN": 3.88, "refractive_index_in_r²SCAN": 1.97, "birefringence_in_r²SCAN": 0}, "structure": {"cell": {"a": 5.544}, "sites": [["Ba", "4a", 0, 0, 0], ["O", "4b", 0.5, 0.5, 0.5]], "relaxed_in": "r²SCAN", "starting_structure": "a measured one from the Crystallography Open Database"}, "notes_on_the_results": {"notes": ["Electronic permittivity ε∞, with the ions held: 3.88. Well below the gap and above the vibrations, the mean gives a refractive index of 1.970.", "Born charges in e, as means over directions: Ba +2.71, O −2.71."]}, "run_times": {"this_calculation": ["Our DFT code, r²SCAN single point (2 atoms, 7×7×7 k-mesh): 1 s on 4 vCPUs (Intel Xeon).", "Our DFT code, r²SCAN DFPT permittivity and Born charges with their ground state (2 atoms, 7×7×7 k-mesh): 3 s on 4 vCPUs (Intel Xeon).", "Together these used 16 vCPU-seconds."]}}